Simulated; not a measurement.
{"material": "amorphous Ta₄₃Si₂₅Zr₁₉Al₁₃ oxide", "family": "amorphous high-κ oxides", "design": {"base": "Ta", "second": "Si", "second_percent": 25, "third": "Al", "third_percent": 13, "fourth": "Zr", "fourth_percent": 19, "nitrogen": 0}, "nominal_atomic_percent": {"Al": 4.13, "O": 68.25, "Si": 7.94, "Ta": 13.65, "Zr": 6.03}, "method": "One cell of this glass, which learned potentials quenched from the melt and DFT then relaxed. One cell's values scatter about the glass's. Springs kept the hot anions from pairing. So fast a quench leaves more disorder than a real glass has, and the composition may really crystallise or unmix. VASP then calculated the cells in r²SCAN+rVV10 at one k-point, without spin. A cell counts as relaxed if no force is over 0.15 eV/Å. A learned potential proposes how the ions follow a strain or a field, and directions in which it slides are pinned. That can leave one cell's modulus a fifth too high. The moduli are Voigt's averages, an upper bound. Neighbours are counted within 1.32 times the cation's usual distance to its three nearest anions, and their means are over the cations. The mean bond length averages each kind of bond's median. The formation energy is from the elements' crystals and molecules, whose runs had their own cutoff and k-meshes, with no correction. The electrons' responses are plain r²SCAN's. The spectrum is of independent electrons on a finer mesh, with the empty bands raised by HSE06's shift. Tauc's line is fitted where α is 30,000 to 200,000 per cm, and no gap is given where it ends well below the cells' lowest transitions. The index is at 633 nm, from ε∞ in a finite field, with that spectrum's dispersion.", "check_against_measurements": {"summary": "Against measurements on dense films and bulk glasses of oxides and oxynitrides, this method's mean error, and its root-mean-square error in a change, were: density 1% low and 5% (45 cases); Young's modulus 18% low and 21% (29 cases); index 1% high and 3% (34 cases); dielectric constant κ 3% low and 37% (76 cases); Tauc gap 13% low and 23% (31 cases, and 1 with no value). Over amorphous materials of all sorts, they were 1% high and 2% for 50 bond lengths, and 1% high and 13% for 53 coordination numbers. No formation energy or thermal conductivity was compared.", "properties": {"density": {"bar": "met", "least_change_taken_as_resolved": "12%"}, "Young's modulus": {"bar": "missed, with an error in a change of 21% (23% among films), against a bar of 11% and 64% for predicting no change", "least_change_taken_as_resolved": "26%"}, "refractive index": {"bar": "missed, with an error in a change of 4.1% among films, against a bar of 3.5% and 19% for predicting no change", "least_change_taken_as_resolved": "7%"}, "dielectric constant κ": {"bar": "missed, with an error in a change of 37% (45% among films), against a bar of 15% and 90% for predicting no change", "least_change_taken_as_resolved": "57%"}, "Tauc gap": {"bar": "missed, with an error in a change of 23%, against a bar of 9% and 39% for predicting no change", "least_change_taken_as_resolved": "26%"}, "mean bond length": {"bar": "missed, with an error in a change of 2.7% among films, against a bar of 2% and 22% for predicting no change", "least_change_taken_as_resolved": "4%"}, "mean coordination number": {"bar": "missed, with an error in a change of 13% (15% among films), against a bar of 10% and 69% for predicting no change", "least_change_taken_as_resolved": "17%"}}}, "atoms_in_the_cell": {"Al": 5, "O": 68, "Si": 8, "Ta": 13, "Zr": 6}, "density_g_per_cm3": 5.291, "youngs_modulus_gpa": 84.47, "mean_coordination": 5.0, "mean_bond_length_angstrom": 1.89, "formation_energy_ev_per_atom": -3.105, "static_dielectric_constant": 12.075, "refractive_index": 1.875, "tauc_gap_ev": 5.028, "bulk_modulus_gpa": 54.786, "shear_modulus_gpa": 33.977, "electronic_dielectric_constant": 3.411, "hse06_gap_between_levels_at_gamma_ev": 4.857, "failures": [], "structure_from_the_learned_potential": {"cubic_cell_side_angstrom": 11.276, "positions_angstrom": {"Al": [[2.27, 5.114, 8.873], [6.016, 3.426, 5.34], [7.073, 10.365, 7.243], [10.618, 3.304, 8.849], [6.888, 2.445, 1.353]], "O": [[10.846, 9.121, 5.79], [5.311, 8.598, 5.106], [2.35, 1.469, 4.979], [4.821, 1.56, 9.312], [8.406, 11.036, 6.28], [10.079, 3.578, 10.499], [7.893, 6.92, 2.107], [7.263, 11.137, 8.802], [9.623, 7.625, 0.263], [0.786, 2.654, 8.063], [7.186, 8.592, 6.966], [10.086, 11.067, 3.687], [3.801, 0.555, 0.805], [4.144, 11.064, 4.262], [10.991, 4.577, 1.681], [7.521, 8.303, 9.643], [9.771, 10.206, 10.791], [2.318, 1.41, 9.915], [10.213, 7.671, 2.976], [4.688, 7.735, 7.539], [0.447, 9.384, 1.711], [10.192, 1.381, 9.069], [10.751, 2.583, 5.509], [3.892, 7.601, 0.888], [6.222, 3.787, 3.622], [2.618, 6.234, 10.125], [7.167, 5.533, 8.102], [0.559, 0.091, 6.591], [9.886, 6.973, 8.765], [10.798, 5.879, 6.342], [7.148, 2.911, 8.38], [10.24, 9.628, 8.483], [4.632, 4.362, 5.825], [2.47, 8.362, 3.246], [5.458, 1.821, 5.625], [3.723, 2.456, 2.974], [7.952, 9.003, 4.507], [9.997, 1.596, 1.468], [0.544, 0.25, 0.055], [5.442, 3.363, 1.002], [3.497, 5.077, 1.003], [6.55, 1.105, 2.388], [8.056, 3.773, 1.598], [3.081, 1.437, 7.359], [7.378, 1.722, 11.089], [1.65, 0.88, 2.437], [8.794, 9.536, 1.817], [9.295, 4.759, 3.917], [5.375, 10.74, 6.883], [2.745, 5.788, 7.33], [0.857, 5.905, 3.674], [1.343, 10.328, 8.824], [3.244, 3.672, 8.951], [3.461, 7.044, 5.155], [9.418, 4.024, 7.834], [7.084, 6.617, 5.027], [5.423, 6.01, 2.717], [5.35, 9.47, 2.323], [3.086, 4.93, 3.45], [1.657, 3.905, 5.79], [7.487, 3.926, 6.023], [2.805, 9.329, 6.413], [5.204, 6.323, 10.294], [0.822, 7.678, 7.735], [1.315, 6.544, 1.249], [1.133, 3.269, 3.362], [1.818, 3.132, 0.844], [0.471, 5.109, 8.726]], "Si": [[11.113, 6.348, 7.851], [9.082, 7.949, 1.816], [6.886, 8.15, 5.412], [7.87, 4.167, 7.557], [3.315, 2.099, 8.86], [2.193, 2.025, 3.451], [4.027, 8.211, 6.15], [3.808, 6.334, 11.165]], "Ta": [[3.032, 5.196, 5.631], [9.335, 8.421, 9.843], [9.799, 3.361, 1.002], [0.975, 9.48, 7.163], [9.411, 10.08, 5.056], [2.117, 1.304, 0.537], [0.842, 7.755, 2.566], [1.624, 4.778, 2.049], [6.671, 1.488, 9.423], [10.995, 11.117, 9.573], [4.68, 4.226, 2.449], [0.953, 1.952, 6.373], [4.215, 0.557, 5.942]], "Zr": [[4.917, 0.098, 2.431], [4.38, 7.859, 2.773], [6.15, 7.055, 8.734], [7.569, 5.489, 3.434], [10.998, 4.577, 4.847], [10.323, 10.812, 1.618]]}}, "structure_relaxed_by_dft": {"cubic_cell_side_angstrom": 11.091, "positions_angstrom": {"Al": [[2.344, 5.031, 8.488], [5.702, 3.27, 5.028], [7.04, 10.174, 7.303], [10.399, 3.482, 8.564], [6.666, 2.477, 1.581]], "O": [[10.854, 8.772, 5.747], [5.385, 8.5, 5.076], [2.158, 1.276, 4.859], [5.186, 1.617, 8.992], [8.328, 10.959, 6.392], [9.687, 3.736, 10.102], [8.245, 6.82, 2.386], [7.091, 10.746, 8.935], [9.713, 7.585, 0.362], [0.382, 2.069, 8.287], [7.162, 8.403, 7.013], [10.112, 10.987, 3.744], [3.539, 0.115, 1.027], [4.205, 10.868, 4.116], [10.541, 4.424, 1.688], [7.399, 8.172, 9.769], [9.679, 10.22, 10.644], [2.818, 1.462, 9.904], [10.774, 7.733, 2.778], [4.65, 7.551, 7.492], [0.832, 9.513, 1.066], [9.165, 1.283, 8.976], [10.537, 2.332, 5.564], [3.341, 7.408, 1.022], [6.156, 3.362, 3.321], [2.554, 6.123, 9.798], [7.165, 5.507, 7.988], [0.183, 11.051, 6.412], [9.765, 6.874, 8.899], [10.276, 6.109, 6.404], [7.187, 2.905, 8.093], [10.052, 9.518, 8.348], [4.152, 4.029, 4.66], [2.532, 8.447, 3.212], [5.29, 1.77, 5.713], [3.159, 2.419, 2.556], [8.154, 8.949, 4.668], [9.642, 1.634, 1.404], [0.495, 0.654, 10.881], [5.14, 3.108, 1.016], [3.397, 4.837, 0.813], [6.512, 0.873, 2.235], [7.773, 3.964, 1.585], [3.029, 1.283, 7.297], [7.428, 2.058, 11.045], [1.162, 0.874, 2.335], [8.978, 9.45, 1.961], [9.146, 4.508, 4.013], [5.356, 10.47, 6.823], [2.704, 5.758, 6.95], [0.929, 5.71, 4.545], [1.281, 10.416, 8.588], [3.334, 3.607, 8.539], [3.641, 6.875, 4.974], [9.318, 3.94, 7.227], [7.048, 6.553, 4.929], [5.416, 5.758, 2.599], [5.486, 8.877, 2.282], [2.809, 5.258, 3.046], [1.578, 3.628, 6.084], [7.024, 4.059, 5.771], [2.878, 9.18, 6.292], [5.093, 6.381, 10.309], [0.932, 7.554, 7.875], [1.071, 6.223, 1.053], [0.977, 3.322, 3.449], [1.499, 3.12, 0.56], [0.484, 4.927, 8.4]], "Si": [[10.877, 6.369, 7.843], [9.351, 7.887, 1.952], [6.991, 8.068, 5.398], [7.69, 4.167, 7.238], [3.665, 2.054, 8.67], [1.817, 1.924, 3.394], [4.1, 8.025, 6.067], [3.615, 6.203, 10.981]], "Ta": [[2.572, 5.135, 5.207], [9.213, 8.419, 9.85], [9.354, 3.346, 0.785], [1.039, 9.262, 7.104], [9.581, 10.124, 5.26], [2.148, 1.29, 0.52], [1.358, 7.964, 1.871], [1.391, 4.547, 1.796], [7.122, 1.493, 9.303], [10.63, 0.117, 9.237], [4.418, 4.07, 2.433], [0.937, 1.788, 6.423], [4.15, 0.376, 5.878]], "Zr": [[5.013, 10.781, 2.301], [4.338, 7.486, 2.954], [6.129, 6.991, 8.715], [7.495, 5.322, 3.397], [10.578, 4.448, 5.266], [10.374, 10.862, 1.661]]}}, "run_times": ["melt and quench on the learned potential PET-MAD-S 1.6 (with VASP's single points, to correct its pressure), 6 runs (100 to 101 atoms): 5,637 to 5,931 s each on 4 vCPUs (AMD EPYC).", "r²SCAN+rVV10 relaxation in VASP, 6 runs (100 to 101 atoms): 244 to 1,540 s each on 16 vCPUs (Intel Xeon).", "r²SCAN response to a field in VASP, 4 runs (100 to 101 atoms): 939 to 2,658 s each on 16 vCPUs (AMD EPYC, Intel Xeon).", "r²SCAN+rVV10 force constants in VASP, 4 runs (100 to 101 atoms): 423 to 735 s each on 16 vCPUs (AMD EPYC, Intel Xeon).", "r²SCAN+rVV10 elastic constants in VASP, 6 runs (100 to 101 atoms): 638 to 1,479 s each on 16 vCPUs (AMD EPYC, Intel Xeon).", "HSE06 levels in VASP, 4 runs (100 to 101 atoms): 164 to 193 s each on 16 vCPUs (AMD EPYC, Intel Xeon).", "r²SCAN optical spectrum in VASP, 4 runs (100 to 101 atoms): 430 to 681 s each on 16 vCPUs (AMD EPYC, Intel Xeon)."]}